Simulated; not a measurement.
{"formula": "La2Cu2In3", "space_group": "C2/m", "property": "electric field gradients and quadrupole couplings", "method": {"name": "r²SCAN", "program": "dft", "known_error": "In our tests on 74 crystals, 83 quadrupole couplings of various elements lay typically 10% from the measured ones, and within 25% four times in five, though small ones can be far off."}, "notes": ["The gradients are for atoms at rest. Vzz is the tensor's principal value of largest size. A coupling is the size of eQVzz/h, for the isotope's tabulated quadrupole moment Q (Stone, IAEA, INDC(NDS)-0833, 2021). A site's number counts its element's sites in the structure's order.", "Spin–orbit coupling is left out, which can move the gradients at and beside In. In our tests it moved some heavy elements' by next to nothing, and Bi's in Bi₂Se₃ by over half.", "At La, In1 and In2, a coarser mesh of k-points may change the gradient by up to a quarter, or by 0.04 × 10²¹ V/m² where it is small."], "structure": {"cell": {"a": 11.069, "b": 4.428, "c": 7.726, "beta": 118.65}, "sites": [["La", "4i", 0.3669, 0, 0.2175], ["Cu", "4i", 0.3515, 0, 0.8053], ["In", "2a", 0, 0, 0], ["In", "4i", 0.141, 0, 0.4446]], "relaxed_in": "r²SCAN", "starting_structure": "a calculated one from the Alexandria database"}, "values": {"sites": {"La": {"Vzz_1e21_V_per_m2": 9.06, "asymmetry": 0.06, "isotope": "139La", "quadrupole_coupling_size_MHz": 45.1, "highest_NQR_line_MHz": 9.66}, "Cu": {"Vzz_1e21_V_per_m2": 1.35, "asymmetry": 0.54, "Vzz_axis": "at 57° to its shortest bond (to In)", "isotope": "63Cu", "quadrupole_coupling_size_MHz": 7.19, "highest_NQR_line_MHz": 3.77}, "In1": {"Vzz_1e21_V_per_m2": 9.76, "asymmetry": 0.52, "isotope": "115In", "quadrupole_coupling_size_MHz": 182, "highest_NQR_line_MHz": 29.7}, "In2": {"Vzz_1e21_V_per_m2": 6.99, "asymmetry": 0.15, "isotope": "115In", "quadrupole_coupling_size_MHz": 131, "highest_NQR_line_MHz": 21.7}}}, "ground_state": {"method": "r²SCAN", "program": "dft", "energy_above_hull_meV_per_atom": 87, "magnetic_order": "none"}, "notes_on_the_results": {"notes": ["By Löwdin's projections, Cu's d orbitals hold 9.72 electrons, and dxy + dx²−y² − (dxz + dyz)/2 − dz² is +0.01, with z along the axis of Vzz. These counts move charge from anions to cations, so they compare only between sites with like neighbours, and to about 0.03 electron. A positive imbalance makes Vzz more positive, but uneven p orbitals, which aren't counted, often outweigh it."]}, "run_times": {"this_property": ["r²SCAN single point with electric field gradients, 2 runs (7 atoms): 17 s (1,200 k-points) and 32 s (2,304 k-points) on 16 vCPUs (AMD EPYC).", "r²SCAN single point (7 atoms, 525 k-points): 50 s on 4 vCPUs (Intel Xeon).", "Together these used 16 vCPU-minutes."]}}